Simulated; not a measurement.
{"formula": "Ca3Ce2UN6", "space_group": "C2/m", "property": "plasma frequency and Fermi velocity", "method": {"name": "r²SCAN", "program": "The DFT code and BoltzTraP2 26.3.1", "known_error": "In our tests on 28 metals, its plasma frequencies missed the measured ones by 13% in the median and were mostly too high, most of all in the magnets Fe and FeSn, at 1.7 and 2.6 times the measured."}, "notes": ["BoltzTraP2 interpolated the bands from 904 irreducible k-points. The sums over the Fermi surface are at 300 K, without spin–orbit coupling. The plasma frequency is Drude's, unscreened. All electrons are taken to have one mean free path λ, which isn't calculated. Correlations that make electrons heavier are left out.", "In reality an actinide's 5f bands are much changed by spin–orbit coupling and by correlation, which are left out, so these figures are only a rough guide wherever those bands reach the Fermi level.", "These are the figures of the magnetic order that is given, and can change much with that order.", "Where Ce's 4f states lie at the Fermi level, their correlation can make the real velocity and plasma frequency far lower.", "The remaining notes are on the crystal's structure and ground state.", "r²SCAN leaves the 4f electron of trivalent Ce at the Fermi level, which can make an insulator a metal. A partly filled 4f shell has several states in r²SCAN, and a calculation can end in one that is up to 0.1 eV per atom above the lowest.", "A partly filled 5f shell has several states in r²SCAN, and a calculation can end in one that is up to 0.1 eV per atom above the lowest, with another gap and another ranking of the magnetic orders. In our tests, r²SCAN's volumes for metals with moments on uranium ran from 4% too small to 7% too large. In our tests against measurement, r²SCAN bound U₂N₃ too strongly, by 0.12 to 0.15 eV per atom, though it had UN's formation energy right.", "DFT can miss strong correlation in the 5f bands of uranium, so the real states at the Fermi level may be quite different.", "r²SCAN can give a metal moments that are too large, or that the real one lacks, and can choose the wrong order."], "caution": "The crystal's structure or ground state is in some doubt; see the notes after the results.", "values": {"plasma_frequency_eV": 0.48, "rms_fermi_velocity_1e5_m_per_s": 0.47, "resistivity_times_mean_free_path_1e-16_ohm_m2": 107, "lowest_plasma_frequency_eV": 0.42, "highest_plasma_frequency_eV": 0.52, "resistivity_times_mean_free_path_along_best_axis_1e-16_ohm_m2": 95.2, "resistivity_times_mean_free_path_along_worst_axis_1e-16_ohm_m2": 132, "spin_polarisation_of_current_percent": 100}, "structure": {"cell": {"a": 6.165, "b": 10.682, "c": 6.06, "beta": 109.87}, "sites": [["Ca", "2a", 0, 0, 0], ["Ca", "4g", 0, 0.3362, 0], ["Ce", "4h", 0, 0.167, 0.5], ["U", "2d", 0, 0.5, 0.5], ["N", "4i", 0.2603, 0, 0.717], ["N", "8j", 0.2301, 0.3438, 0.722]], "relaxed_in": "r²SCAN", "starting_structure": "a calculated one from the Alexandria database"}, "ground_state": {"method": "r²SCAN", "program": "dft", "energy_above_hull_meV_per_atom": 7, "magnetic_order": "ferrimagnetic", "kind_of_order_is_decided_in_this_method": false}, "notes_on_the_results": {"notes": ["The plasma frequency is 0.52 eV at 17° from a, 0.49 along b and 0.42 at 17° from the normal to the ab plane, with a root mean square of 0.48.", "The resistivity times λ is 95.2 × 10⁻¹⁶ Ω m² at 10° from [10−1], 99.6 along b and 132 at 11° from [101], with a harmonic mean of 107.", "The mean plasma frequency is 0.48 eV for the spin of the positive moments and 0.00 eV for the spin of the negative moments, which add in squares. In these sums the two spins have 0.62 and 0.00 states per eV and atom. With one relaxation time, the current's spin polarisation is 100%, in favour of the spin of the positive moments.", "The remaining notes are on the crystal's structure and ground state.", "The ground state's moments on uranium are the spins alone, without the orbital moments that spin–orbit coupling brings. The real moments on uranium, and their order, may be quite different, and in many such metals they vanish."]}, "run_times": {"this_property": ["r²SCAN single point with band energies, 6 runs (12 atoms, 8×8×8 k-mesh, spin-polarised): from 44 s (bands at 452 k-points) to 77 s (bands at 320 k-points) on 16 vCPUs (Intel Xeon), summing to 6.0 min.", "BoltzTraP2, band interpolation and Boltzmann transport, 3 runs (12 atoms): from 2 s (5 bands, 130 irreducible k-points) to 4 s (6 bands, 904 irreducible k-points) on 4 vCPUs (AMD EPYC), summing to 9 s.", "Together these used 97 vCPU-minutes."]}}